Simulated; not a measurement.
{"formula": "K3NbBr2Cl6", "space_group": "C2/m", "property": "Bader charges", "method": {"name": "r²SCAN+rVV10, with Bader's analysis of the density", "program": "our DFT code", "known_error": "In our tests on over 100 crystals, our DFT code's and VASP's mean charges of an element differed by 0.01 e in the median, and by about 0.3 e at most, in perchlorates, where our DFT code's match a calculation with all the electrons."}, "notes": ["A Bader charge is not an oxidation state: in a salt it's usually smaller, and in an alloy it also counts how the atoms share the space.", "Our own script averages the atoms' charges, and gives any maximum of the density on a bond between two like atoms of a non-metal or metalloid to those atoms.", "The remaining notes are on the crystal's structure and ground state.", "The gap of a halide in r²SCAN+rVV10 is typically 25 to 35% too narrow, by our tests."], "values": {"mean_charges_e": {"K": 0.87, "Nb": 2.47, "Br": -0.82, "Cl": -0.57}, "mean_basin_volumes_Å3": {"K": 22.6, "Nb": 10.7, "Br": 50.3, "Cl": 30.9}}, "structure": {"cell": {"a": 15.917, "b": 8.613, "c": 5.535, "beta": 90.62}, "sites": [["K", "2a", 0, 0, 0], ["K", "4f", 0.25, 0.25, 0.5], ["Nb", "2d", 0, 0.5, 0.5], ["Br", "4i", 0.1933, 0, 0.1056], ["Cl", "4i", 0.3813, 0, 0.7495], ["Cl", "8j", 0.0649, 0.3045, 0.7388]], "relaxed_in": "r²SCAN+rVV10", "starting_structure": "a calculated one from the Alexandria database"}, "ground_state": {"method": "r²SCAN+rVV10", "program": "our DFT code", "energy_above_hull_meV_per_atom": 72, "magnetic_order": "none"}, "notes_on_the_results": {"notes": ["The basins leave out 4% of the cell, where the density is under 0.001 electrons per bohr³."]}, "run_times": {"this_property": ["Our DFT code, r²SCAN+rVV10 single point with Bader charges (12 atoms, 120 k-points): 12 s on 16 vCPUs (Intel Xeon)."]}}